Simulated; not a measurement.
{"formula": "Sr2MnTiO5", "space_group": "Ima2", "property": "infrared spectrum", "method": {"name": "r²SCAN+U (U = 1.7 eV on Mn and 1.4 eV on Ti), from the harmonic vibrations at Γ and the Born charges, with those charges from Berry phases, and with the electronic permittivity in HSE06", "program": "dft", "known_error": "In our tests of r²SCAN on 200 measured infrared and Raman lines of 41 crystals, half of the frequencies were within 1.6% and nine in ten within 7%, soft ones worst, but no intensity was compared with a measurement; none of those tests was on a magnet."}, "notes": ["In our tests HSE06's electronic permittivity was 5% below the measured one in MnO, and 7 to 25% below PBEsol+U's in four oxides.", "By symmetry, the optical modes are 12A2, seen in Raman spectra alone; and 13A1 + 12B1 + 14B2, seen in both Raman and infrared spectra.", "Only a few kinds of bond are examined in naming a mode's motion, so it may also stretch others.", "The magnetic order has less symmetry than the atoms, and the modes are averaged over its domains, so any splitting that it causes is left out.", "The lines are at their harmonic, transverse frequencies. Stability away from Γ wasn't calculated. Intensities are areas, averaged over directions and for a mole of the formula as it's written. A relative one has the largest as 100, and is null where symmetry forbids the line. Brackets give the direction of the field that is absorbed. Only the main shares of the kinetic energy are given.", "The remaining notes are on the crystal's structure and ground state.", "In our tests on oxides of divalent Mn or Ni, the gap in r²SCAN with a U was mostly too narrow, by up to 1.8 eV.", "r²SCAN+U can choose the wrong magnetic order, or give one to a crystal that really has none."], "structure": {"cell": {"a": 15.899, "b": 5.599, "c": 5.548}, "sites": [["Sr", "8c", 0.113, 0.0101, 0], ["Mn", "4b", 0.25, 0.5572, 0.028], ["Ti", "4a", 0, 0, 0.4986], ["O", "4b", 0.25, 0.6088, 0.3879], ["O", "8c", 0.0069, 0.7464, 0.2439], ["O", "8c", 0.1241, 0.0329, 0.4828]], "relaxed_in": "r²SCAN+U (U = 1.7 eV on Mn and 1.4 eV on Ti)", "starting_structure": "a calculated one from the Materials Project"}, "values": {"infrared_active_lines": 39, "strongest_line_cm-1": 360, "its_intensity_km_per_mol": 2782, "total_intensity_km_per_mol": 10762, "highest_polar_longitudinal_frequency_cm-1": 674, "lines": [{"frequency_cm-1": 100, "symmetry": "A1 (∥ c)", "relative_intensity": 5, "raman_active": true, "kinetic_energy": "Mn 40%, Sr 34%, O 24%"}, {"frequency_cm-1": 107, "symmetry": "B1 (∥ a)", "relative_intensity": 0, "raman_active": true, "kinetic_energy": "Sr 97%"}, {"frequency_cm-1": 119, "symmetry": "A2", "relative_intensity": null, "raman_active": true, "kinetic_energy": "Sr 98%"}, {"frequency_cm-1": 120, "symmetry": "B2 (∥ b)", "relative_intensity": 4, "raman_active": true, "kinetic_energy": "Mn 44%, Sr 39%"}, {"frequency_cm-1": 121, "symmetry": "B2 (∥ b)", "relative_intensity": 2, "raman_active": true, "kinetic_energy": "Sr 79%, O 16%"}, {"frequency_cm-1": 122, "symmetry": "A2", "relative_intensity": null, "raman_active": true, "kinetic_energy": "Sr 98%"}, {"frequency_cm-1": 127, "symmetry": "A1 (∥ c)", "relative_intensity": 18, "raman_active": true, "kinetic_energy": "Sr 37%, Mn 37%, O 22%"}, {"frequency_cm-1": 132, "symmetry": "B1 (∥ a)", "relative_intensity": 0, "raman_active": true, "kinetic_energy": "Sr 93%"}, {"frequency_cm-1": 142, "symmetry": "B2 (∥ b)", "relative_intensity": 1, "raman_active": true, "kinetic_energy": "Mn 42%, O 36%, Sr 21%"}, {"frequency_cm-1": 148, "symmetry": "A2", "relative_intensity": null, "raman_active": true, "kinetic_energy": "Sr 91%"}, {"frequency_cm-1": 156, "symmetry": "A1 (∥ c)", "relative_intensity": 2, "raman_active": true, "kinetic_energy": "Sr 69%, O 23%"}, {"frequency_cm-1": 167, "symmetry": "B2 (∥ b)", "relative_intensity": 39, "raman_active": true, "kinetic_energy": "Ti 34%, O 33%, Sr 29%"}, {"frequency_cm-1": 177, "symmetry": "A1 (∥ c)", "relative_intensity": 24, "raman_active": true, "kinetic_energy": "O 58%, Mn 19%"}, {"frequency_cm-1": 182, "symmetry": "B1 (∥ a)", "relative_intensity": 0, "raman_active": true, "kinetic_energy": "O 97%"}, {"frequency_cm-1": 188, "symmetry": "B2 (∥ b)", "relative_intensity": 21, "raman_active": true, "kinetic_energy": "Ti 40%, Sr 32%, O 18%"}, {"frequency_cm-1": 193, "symmetry": "B1 (∥ a)", "relative_intensity": 0, "raman_active": true, "kinetic_energy": "Sr 45%, Ti 27%, Mn 18%"}, {"frequency_cm-1": 194, "symmetry": "B2 (∥ b)", "relative_intensity": 41, "raman_active": true, "kinetic_energy": "O 65%, Sr 25%"}, {"frequency_cm-1": 197, "symmetry": "A1 (∥ c)", "relative_intensity": 54, "raman_active": true, "kinetic_energy": "Ti 67%, O 18%", "motion": "stretches Ti–O"}, {"frequency_cm-1": 214, "symmetry": "A1 (∥ c)", "relative_intensity": 0, "raman_active": true, "kinetic_energy": "Sr 62%, O 33%"}, {"frequency_cm-1": 217, "symmetry": "A2", "relative_intensity": null, "raman_active": true, "kinetic_energy": "Mn 95%"}, {"frequency_cm-1": 235, "symmetry": "A1 (∥ c)", "relative_intensity": 0, "raman_active": true, "kinetic_energy": "O 43%, Mn 41%, Sr 16%"}, {"frequency_cm-1": 239, "symmetry": "B1 (∥ a)", "relative_intensity": 7, "raman_active": true, "kinetic_energy": "Mn 46%, O 41%"}, {"frequency_cm-1": 239, "symmetry": "B2 (∥ b)", "relative_intensity": 1, "raman_active": true, "kinetic_energy": "O 37%, Mn 36%, Sr 24%"}, {"frequency_cm-1": 251, "symmetry": "A2", "relative_intensity": null, "raman_active": true, "kinetic_energy": "O 84%"}, {"frequency_cm-1": 272, "symmetry": "A1 (∥ c)", "relative_intensity": 1, "raman_active": true, "kinetic_energy": "O 94%"}, {"frequency_cm-1": 276, "symmetry": "B1 (∥ a)", "relative_intensity": 0, "raman_active": true, "kinetic_energy": "O 96%"}, {"frequency_cm-1": 290, "symmetry": "B2 (∥ b)", "relative_intensity": 0, "raman_active": true, "kinetic_energy": "O 94%"}, {"frequency_cm-1": 294, "symmetry": "B1 (∥ a)", "relative_intensity": 2, "raman_active": true, "kinetic_energy": "O 73%"}, {"frequency_cm-1": 297, "symmetry": "B2 (∥ b)", "relative_intensity": 0, "raman_active": true, "kinetic_energy": "Ti 90%"}, {"frequency_cm-1": 298, "symmetry": "A2", "relative_intensity": null, "raman_active": true, "kinetic_energy": "O 99%"}, {"frequency_cm-1": 328, "symmetry": "A2", "relative_intensity": null, "raman_active": true, "kinetic_energy": "O 99%"}, {"frequency_cm-1": 331, "symmetry": "A1 (∥ c)", "relative_intensity": 5, "raman_active": true, "kinetic_energy": "O 80%, Mn 16%", "motion": "stretches Mn–O"}, {"frequency_cm-1": 357, "symmetry": "B2 (∥ b)", "relative_intensity": 6, "raman_active": true, "kinetic_energy": "O 74%, Mn 26%", "motion": "stretches Mn–O"}, {"frequency_cm-1": 360, "symmetry": "B1 (∥ a)", "relative_intensity": 100, "raman_active": true, "kinetic_energy": "O 67%, Ti 27%", "motion": "stretches Ti–O"}, {"frequency_cm-1": 409, "symmetry": "B2 (∥ b)", "relative_intensity": 1, "raman_active": true, "kinetic_energy": "O 98%", "motion": "stretches Mn–O and Ti–O"}, {"frequency_cm-1": 414, "symmetry": "B2 (∥ b)", "relative_intensity": 0, "raman_active": true, "kinetic_energy": "O 98%"}, {"frequency_cm-1": 419, "symmetry": "A1 (∥ c)", "relative_intensity": 0, "raman_active": true, "kinetic_energy": "O 99%"}, {"frequency_cm-1": 422, "symmetry": "A2", "relative_intensity": null, "raman_active": true, "kinetic_energy": "O 94%"}, {"frequency_cm-1": 435, "symmetry": "B1 (∥ a)", "relative_intensity": 0, "raman_active": true, "kinetic_energy": "Ti 54%, O 43%", "motion": "stretches Ti–O"}, {"frequency_cm-1": 447, "symmetry": "A2", "relative_intensity": null, "raman_active": true, "kinetic_energy": "O 54%, Ti 42%", "motion": "stretches Ti–O and Mn–O"}, {"frequency_cm-1": 462, "symmetry": "A1 (∥ c)", "relative_intensity": 7, "raman_active": true, "kinetic_energy": "O 87%", "motion": "stretches Mn–O"}, {"frequency_cm-1": 467, "symmetry": "A2", "relative_intensity": null, "raman_active": true, "kinetic_energy": "O 57%, Ti 39%", "motion": "stretches Ti–O and Mn–O"}, {"frequency_cm-1": 482, "symmetry": "B1 (∥ a)", "relative_intensity": 11, "raman_active": true, "kinetic_energy": "O 99%", "motion": "stretches Mn–O and Ti–O"}, {"frequency_cm-1": 486, "symmetry": "A2", "relative_intensity": null, "raman_active": true, "kinetic_energy": "O 99%"}, {"frequency_cm-1": 507, "symmetry": "A1 (∥ c)", "relative_intensity": 15, "raman_active": true, "kinetic_energy": "O 100%", "motion": "stretches Ti–O"}, {"frequency_cm-1": 510, "symmetry": "B1 (∥ a)", "relative_intensity": 0, "raman_active": true, "kinetic_energy": "O 73%, Ti 25%", "motion": "stretches Ti–O"}, {"frequency_cm-1": 515, "symmetry": "B1 (∥ a)", "relative_intensity": 1, "raman_active": true, "kinetic_energy": "O 74%, Ti 23%"}, {"frequency_cm-1": 516, "symmetry": "B2 (∥ b)", "relative_intensity": 10, "raman_active": true, "kinetic_energy": "O 99%", "motion": "stretches Ti–O"}, {"frequency_cm-1": 560, "symmetry": "B2 (∥ b)", "relative_intensity": 4, "raman_active": true, "kinetic_energy": "O 92%", "motion": "stretches Mn–O"}, {"frequency_cm-1": 602, "symmetry": "A1 (∥ c)", "relative_intensity": 0, "raman_active": true, "kinetic_energy": "O 98%", "motion": "stretches Mn–O and Ti–O"}, {"frequency_cm-1": 777, "symmetry": "A2", "relative_intensity": null, "raman_active": true, "kinetic_energy": "O 99%", "motion": "stretches Ti–O"}]}, "ground_state": {"method": "r²SCAN+U", "program": "dft", "energy_above_hull_meV_per_atom": 42, "magnetic_order": "antiferromagnetic"}, "notes_on_the_results": {"notes": ["The Born charges, as means over directions and each element's atoms, are 2.42 for Sr, 2.12 for Mn, 6.22 for Ti and −2.64 for O. A line's dipole needn't follow from the mean Born charges, since their principal values run from 1.44 to 2.93 for Mn and from −5.23 to −1.52 for O."]}, "run_times": {"this_property": ["r²SCAN+U finite-difference Γ-point phonons with their ground state (36 atoms, 60 k-points, spin-polarised): 3.4 h on 16 vCPUs (AMD EPYC).", "r²SCAN+U single point with Berry-phase polarisation, 36 runs (36 atoms, 196 k-points, spin-polarised): 4.9 to 16 min each on 32 vCPUs, summing to 5.8 h.", "r²SCAN+U single point with Berry-phase polarisation, 19 runs (36 atoms, 196 k-points, spin-polarised): 77 to 92 s each on one H100 GPU, summing to 25 min.", "HSE06 single point (36 atoms, 20 k-points, spin-polarised): 1.9 min on 16 vCPUs (AMD EPYC).", "HSE06 DFPT permittivity and Born charges with their ground state (36 atoms, 20 k-points, spin-polarised): 56 min on 32 vCPUs (AMD EPYC).", "Together these used 270 vCPU-hours and 25 min of an H100."]}}